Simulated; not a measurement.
{"formula": "EuPd2Si2", "space_group": "I4/mmm", "property": "a calculation that gave no result", "of": "the optical frequencies, with the atoms that move in each", "method": {"name": "lattice dynamics at Γ, starting from the crystal as relaxed in HSE06+D3", "program": "our DFT code", "in_general": "The harmonic frequencies at the zone centre of the primitive cell are calculated in the ground state's own method and magnetic order, for a metal or an insulator. They leave out the longitudinal shift, anharmonicity and the rest of the zone, so they can't show that a crystal is stable. Against 15 or more crystals' measurements, r²SCAN's and HSE06's highest frequency was typically 2 or 3% off, more if soft. Our DFT code gives the force constants, or VASP the forces on displaced atoms, from which our own scripts take them. The scripts impose the crystal's symmetry and the acoustic sum rule, and find the modes."}, "notes": ["Its times may leave out other runs that it had begun."], "structure": {"cell": {"a": 4.186, "c": 9.756}, "sites": [["Eu", "2a", 0, 0, 0], ["Pd", "4d", 0, 0.5, 0.25], ["Si", "4e", 0, 0, 0.3779]], "relaxed_in": "HSE06+D3", "starting_structure": "a calculated one from the Materials Project"}, "notes_on_the_results": {"notes": ["It was stopped before it finished."]}, "run_times": {"this_calculation": ["Our DFT code, HSE06+D3 finite-difference Γ-point phonons with their ground state, unfinished (10 atoms, 576 k-points, spin-polarised): 15 h on 32 vCPUs (Intel Xeon)."]}}